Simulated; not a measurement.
{"formula": "NiAl6", "space_group": "Cmcm", "property": "Bader charges", "method": {"name": "r²SCAN, with Bader's analysis of the density", "program": "our DFT code", "known_error": "In our tests on over 100 crystals, our DFT code's and VASP's mean charges of an element differed by 0.01 e in the median, and by about 0.3 e at most, in perchlorates, where our DFT code's match a calculation with all the electrons."}, "notes": ["Sites are numbered by element in the order of the structure's list, and are given only where an element's atoms differ by 0.05 e or more.", "A Bader charge is not an oxidation state: in a salt it's usually smaller, and in an alloy it also counts how the atoms share the space.", "Our own script averages the atoms' charges, and gives any maximum of the density on a bond between two like atoms of a non-metal or metalloid to those atoms.", "Electrons between the atoms, as in an electride, count as an atom's unless the density has a maximum there."], "structure": {"cell": {"a": 7.532, "b": 6.295, "c": 8.849}, "sites": [["Ni", "4c", 0, 0.0328, 0.25], ["Al", "8e", 0.1812, 0, 0], ["Al", "8f", 0, 0.3577, 0.1026], ["Al", "8g", 0.1831, 0.7049, 0.25]], "relaxed_in": "r²SCAN", "starting_structure": "a calculated one from the Alexandria database"}, "values": {"mean_charges_e": {"Ni": -3.49, "Al": 0.58}, "charges_of_unlike_sites_e": {"Al1": 0.49, "Al2": 0.39, "Al3": 0.87}, "mean_basin_volumes_Å3": {"Ni": 26.1, "Al": 13.1}}, "ground_state": {"method": "r²SCAN", "program": "our DFT code", "energy_above_hull_meV_per_atom": 84, "magnetic_order": "none"}, "run_times": {"this_property": ["Our DFT code, r²SCAN single point with Bader charges (14 atoms, 500 k-points): 29 s on 16 vCPUs (AMD EPYC)."]}}